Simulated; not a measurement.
{"formula": "YNiF6", "space_group": "P-1", "property": "band gap", "method": {"name": "HSE06, without phonons or spin–orbit coupling", "program": "dft", "known_error": "In our tests on 44 magnetic insulators of 3d metals, HSE06 missed the measured gap, mostly an edge of absorption, by 0.7 eV on average, and was usually too wide."}, "notes": ["The least direct gap is taken within one spin.", "HSE06's band edges were sought on its k-mesh, at points where the ground state's bands lie at or near their edges, and where its own levels pointed to a narrower gap. So a place that symmetry doesn't fix is usually taken from those bands, and is only rough.", "Excitations within a partly filled d shell can absorb light far below this gap.", "Coordinates of k are in the reciprocal axes of the conventional cell.", "The remaining notes are on the crystal's structure and ground state.", "r²SCAN+U can choose the wrong magnetic order, or give one to a crystal that really has none.", "With a U, an order of the d orbitals can distort a crystal far more than it really does."], "caution": "The crystal's structure or ground state is in some doubt; see the notes after the results.", "values": {"band_gap_eV": 2.99, "gap_type": "indirect", "valence_top_at": "zone-boundary point k = (0, 0, 0.5)", "conduction_bottom_at": "Γ", "least_direct_gap_eV": 3.13, "least_direct_gap_at": "near k = (0.21, 0.45, 0.25)", "sizes_of_the_largest_moments_within_atomic_spheres_μB": {"Ni": 0.84}}, "structure": {"cell": {"a": 5.025, "b": 5.156, "c": 5.437, "alpha": 64.11, "beta": 65.35, "gamma": 62.34}, "sites": [["Y", "1a", 0, 0, 0], ["Ni", "1h", 0.5, 0.5, 0.5], ["F", "2i", 0.1335, 0.7272, 0.7323], ["F", "2i", 0.2779, 0.58, 0.2751], ["F", "2i", 0.4046, 0.1395, 0.7367]], "relaxed_in": "r²SCAN+U (U = 2.4 eV on Ni)", "starting_structure": "a calculated one from the Alexandria database"}, "ground_state": {"method": "r²SCAN+U", "program": "dft", "energy_above_hull_meV_per_atom": 74, "band_gap_eV": 1.12, "magnetic_order": "ferromagnetic", "kind_of_order_is_decided_in_this_method": false}, "notes_on_the_results": {"notes": ["Both edges belong to the majority spin.", "The remaining notes are on the crystal's structure and ground state.", "The crystal's relaxation began in space group Fm-3m with 8 atoms in the primitive cell, and didn't keep that symmetry.", "The magnetic order is undecided, since the lowest states are too close to rank with confidence.", "The gap depends on the order: in r²SCAN+U and on the same k-points, another state, with opposed spins and no net moment, has a gap that is 0.24 eV wider."]}, "run_times": {"this_property": ["HSE06 single point with band energies (8 atoms, 4×4×4 k-mesh, bands at 2 k-points, spin-polarised): 43 s on 16 vCPUs (AMD EPYC)."]}}